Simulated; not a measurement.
{"formula": "C12H16ClN", "space_group": "P2_1", "property": "refractive index and optical absorption", "method": {"name": "r²SCAN+rVV10 by independent particles, moved to HSE06's gap, without excitons, local fields, phonons or spin–orbit coupling", "program": "dft", "known_error": "In our tests on three crystals of molecules or rare-gas atoms the refractive index was 6 to 9% too high, partly because their relaxed cells are denser than the measured ones."}, "notes": ["Local fields, which are strong in a molecule or a molecular ion, would lower the index most along its bonds, and can halve the birefringence.", "The onsets rest on HSE06's gap, which is too narrow in such crystals, and leave out excitons, which lower a real edge and so take back much of that error, or reverse it. In our two tests, that gap lay 0.3 and 0.4 eV above the measured edge of absorption.", "The remaining notes are on the crystal's structure and ground state.", "In a crystal of molecules, the gap in r²SCAN+rVV10 was typically 35 to 45% narrower than by G₀W₀ in our tests."], "structure": {"cell": {"a": 7.37, "b": 7.159, "c": 11.769, "beta": 107.67}, "sites": [["C", "2a", 0.0208, 0, 0.3186], ["C", "2a", 0.0631, 0.5883, 0.8044], ["C", "2a", 0.1265, 0.7888, 0.8004], ["C", "2a", 0.1101, 0.5396, 0.5083], ["C", "2a", 0.1294, 0.4661, 0.621], ["C", "2a", 0.2467, 0.505, 0.4512], ["C", "2a", 0.2605, 0.1722, 0.1718], ["C", "2a", 0.2891, 0.3566, 0.6757], ["C", "2a", 0.366, 0.1594, 0.0864], ["C", "2a", 0.4054, 0.3962, 0.5064], ["C", "2a", 0.4257, 0.3218, 0.6189], ["C", "2a", 0.4517, 0.1499, 0.0144], ["H", "2a", 0.0106, 0.8775, 0.7488], ["H", "2a", -0.014, 0.6236, 0.4646], ["H", "2a", 0.005, 0.1138, 0.0379], ["H", "2a", 0.0874, 0.8669, 0.3079], ["H", "2a", 0.1072, 0.929, 0.12], ["H", "2a", 0.1319, 0.0901, 0.375], ["H", "2a", 0.184, 0.8471, 0.8898], ["H", "2a", 0.1842, 0.5046, 0.8563], ["H", "2a", 0.2391, 0.7921, 0.758], ["H", "2a", 0.2312, 0.3185, 0.1863], ["H", "2a", 0.2282, 0.5622, 0.363], ["H", "2a", 0.3068, 0.2962, 0.763], ["H", "2a", 0.3403, 0.1083, 0.2566], ["H", "2a", 0.4645, 0.6422, 0.0458], ["H", "2a", 0.5126, 0.3691, 0.4624], ["H", "2a", 0.4519, 0.7371, 0.3361], ["N", "2a", 0.0755, 0.0709, 0.1252], ["Cl", "2a", 0.1874, 0.6562, 0.1285]], "relaxed_in": "r²SCAN+rVV10", "starting_structure": "a measured one from the Crystallography Open Database"}, "values": {"refractive_index_at_long_wavelengths": 1.66, "electronic_permittivity": 2.76, "refractive_index_at_589_nm": 1.69, "refractive_index_at_589_nm_by_polarisation": {"along b": 1.6, "at 48° from a": 1.65, "at 31° from c": 1.81}, "birefringence_at_long_wavelengths": 0.197, "birefringence_at_589_nm": 0.218, "abbe_number": 32, "onset_of_direct_absorption_at_1_per_μm_eV": 5.57, "onset_above_band_gap_eV": 0.09, "onset_of_direct_absorption_at_10_per_μm_eV": 5.58, "direct_absorption_at_589_nm_per_μm": 0, "efficiency_of_an_ideal_solar_cell_0.5_μm_thick_by_direct_absorption_percent": 0.0}, "ground_state": {"method": "r²SCAN+rVV10", "program": "dft", "energy_above_hull_meV_per_atom": 197, "magnetic_order": "none"}, "notes_on_the_results": {"notes": ["Every transition is moved up by 0.79 eV, which makes the least direct gap 5.57 eV, as in HSE06. The band gap in HSE06 is 5.49 eV, and without phonons nothing is absorbed between the two.", "The transition across r²SCAN+rVV10's least direct gap, at Γ, is allowed: its Kane energy 2|p|²/m is 1.39 eV, as a mean over polarisations.", "The polarisations' onsets lie close together: their spread, from where one reaches 1 per μm to where all do, is 0.03 eV.", "Up to 13 eV, the mean ε₂, smoothed by 0.1 eV, has peaks of 4.9 at 6.0 eV, 2.9 at 7.6 eV, 1.4 at 8.4 eV and 2.4 at 11.6 eV.", "The remaining notes are on the crystal's structure and ground state.", "Its volume ends 6% smaller than in the measured structure from which it began. The calculation leaves out thermal and zero-point expansion."]}, "run_times": {"this_property": ["HSE06 single point with band energies (60 atoms, 12 k-points, bands at 6 k-points): 33 s on 16 vCPUs (Intel Xeon).", "r²SCAN+rVV10 single point with independent-particle optics (60 atoms, 36 k-points, 18-point k-mesh for the optics, 220 bands, k·p interpolation between the k-points): 49 s on 16 vCPUs (Intel Xeon).", "r²SCAN+rVV10 single point with independent-particle optics (60 atoms, 36 k-points, 1 k-point for the optics, 97 empty bands): 60 s on 16 vCPUs (Intel Xeon).", "Together these used 38 vCPU-minutes."]}}